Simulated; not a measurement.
{"formula": "FeNi6Cu", "space_group": "P-6m2", "property": "electric field gradients and quadrupole couplings", "method": {"name": "r²SCAN", "program": "dft", "known_error": "In our tests on 74 crystals, none a known magnet or with a U, 83 quadrupole couplings lay typically 10% from the measured ones, but small ones can be far off, and in four salts with nearly degenerate d orbitals Fe's Mössbauer splittings were mostly 1.6 to 3 times too large."}, "notes": ["The gradients are those of the magnetic state, whose order, uneven filling of the orbitals or slight distortion can give a site a gradient or an asymmetry that the structure's symmetry forbids.", "The remaining notes are on the crystal's structure and ground state.", "r²SCAN puts the magnetic metals Cr, Fe and Co too low in energy beside many of their compounds, so one that has been made can seem unstable, most of all where that element is among its competing phases.", "r²SCAN can give a metal moments that are too large, or that the real one lacks, and can choose the wrong order."], "caution": "Some of these results are doubtful; see the notes after them.", "values": {"sites": null}, "structure": {"cell": {"a": 4.973, "c": 4.034}, "sites": [["Fe", "1a", 0, 0, 0], ["Ni", "3j", 0.5004, 0.4996, 0], ["Ni", "3k", 0.831, 0.169, 0.5], ["Cu", "1d", "1/3", "2/3", 0.5]], "relaxed_in": "r²SCAN", "starting_structure": "a calculated one from the Alexandria database"}, "ground_state": {"method": "r²SCAN", "program": "dft", "energy_above_hull_meV_per_atom": 54, "magnetic_order": "ferromagnetic"}, "notes_on_the_results": {"notes": ["The gradients are for atoms at rest. Vzz is the tensor's principal value of largest size, in 10²¹ V/m², and η its asymmetry. C_Q is the size of eQVzz/h, for ⁶³Cu, which has spin 3/2 and Q = −220 mb (Stone, IAEA, INDC(NDS)-0833, 2021). A site's number counts its element's sites in the structure's order. None is given as a value, since a gradient at Cu didn't settle.", "The gradient at Cu didn't settle, since its Vzz of about −0.08 changes by 0.07 on a coarser mesh of k-points.", "Vzz at other sites: Fe +0.66, Ni1 +1.57, Ni2 −1.99.", "At another element's site that isn't called unsure, a coarser mesh of k-points may change the gradient by up to a quarter, or by 0.04 × 10²¹ V/m² where it is small.", "The remaining notes are on the crystal's structure and ground state.", "Another structure of this formula, one from Alexandria in space group P4/mmm, lies 30 meV per atom below the crystal."]}, "run_times": {"this_property": ["r²SCAN single point with electric field gradients, 2 runs (8 atoms, spin-polarised): 90 s (2,704 k-points) and 2.7 min (5,780 k-points) on 16 vCPUs (Intel Xeon)."]}}